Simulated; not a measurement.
{"formula": "Sr2Au4Ge3Bi", "space_group": "P-4m2", "property": "orbital make-up of the electronic states", "method": {"name": "r²SCAN, with Löwdin's projections of the states", "program": "our DFT code", "known_error": "In our tests on 61 crystals, our DFT code and VASP agreed within 0.05 eV on a centre and 1 point on a share nine times in ten, but another choice of orbitals often changes a share by 10 to 60% of itself, and typically moves a centre by 0.1 eV, or by 0.3 for an early metal's d and 0.7 for a metal's p."}, "notes": ["Our DFT code projects the states on free atoms' orbitals, made orthogonal by Löwdin's method, and our own script averages over energy, so counts and shares are approximate.", "A shell's centre is the mean energy of the middle 80% of its filled states, over all its element's atoms, and its marks are the means around their 10% and 90% points. Its count includes its share of the bonds, so a formally empty shell has one too.", "Energies are from the Fermi level, and states are counted down to −12 eV, or −17 for Ge 4s, Ge 4p, Bi 6s and Bi 6p. A shell may have gaps between its marks, so its centre is a mean and needn't be a level. Weight in a distant band can pull a mark far out, and the centre too.", "Densities of states are of both spins, and are converged to about 5%, except beside narrow peaks and in dips. Those at the Fermi level are averaged over about 0.1 eV, so beside a steep edge they take in its tail.", "The rest of the states lies in shells that aren't named, such as most elements' outer s, or in no orbital, as between the atoms. Most metals' empty p shells aren't projected on, so their neighbours' counts and shares take in part of that weight.", "The empty d shell of Sr is projected on for the shares, and not for the counts.", "The d shell of Sr is wide enough to take in part of the neighbours' states, so its weight at the Fermi level can be too high.", "These states are calculated without spin–orbit coupling, which would split Au 5d and Bi 6p."], "structure": {"cell": {"a": 4.556, "c": 11.162}, "sites": [["Sr", "2g", 0, 0.5, 0.2321], ["Au", "1a", 0, 0, 0], ["Au", "1b", 0.5, 0.5, 0], ["Au", "2g", 0, 0.5, 0.6572], ["Ge", "1c", 0.5, 0.5, 0.5], ["Ge", "2g", 0, 0.5, 0.8802], ["Bi", "1d", 0, 0, 0.5]], "relaxed_in": "r²SCAN", "starting_structure": "a calculated one from the Alexandria database"}, "values": {"filled_shells": {"Au 5d": {"electrons_per_atom": 9.7, "centre_eV": -4.92, "lower_mark_eV": -6.0, "upper_mark_eV": -3.5}, "Ge 4s": {"electrons_per_atom": 1.7, "centre_eV": -8.41, "lower_mark_eV": -10.4, "upper_mark_eV": -2.3}, "Ge 4p": {"electrons_per_atom": 3.2, "centre_eV": -3.11, "lower_mark_eV": -6.2, "upper_mark_eV": -0.5}, "Bi 6s": {"electrons_per_atom": 1.9, "centre_eV": -11.08, "lower_mark_eV": -12.5, "upper_mark_eV": -3.9}, "Bi 6p": {"electrons_per_atom": 3.5, "centre_eV": -3.33, "lower_mark_eV": -7.1, "upper_mark_eV": -0.7}}, "states_at_the_fermi_level_per_eV_per_atom": 0.4, "mean_states_per_eV_per_atom_in_ranges_from_the_fermi_level": {"−1.5 to 0 eV": 0.45, "−0.3 to 0 eV": 0.4, "0 to 0.3 eV": 0.33, "0 to 1.5 eV": 0.28}, "shares_at_the_fermi_level_percent": {"Ge 4p": 41, "Sr 4d": 16, "Au 5d": 13, "Bi 6p": 12, "Ge 4s": 6, "Bi 6s": 1, "the rest": 12}, "states_at_the_fermi_level_per_eV_per_atom_of_its_element": {"Sr 4d": 0.31, "Au 5d": 0.13, "Ge 4s": 0.073, "Ge 4p": 0.54, "Bi 6s": 0.054, "Bi 6p": 0.47}}, "ground_state": {"method": "r²SCAN", "program": "our DFT code", "energy_above_hull_meV_per_atom": 45, "magnetic_order": "none"}, "notes_on_the_results": {"notes": ["Within 1.5 eV of the Fermi level the density of states, per eV and atom and averaged over about 0.1 eV, is highest (0.51) at −0.80 eV. Within 1.5 eV of the Fermi level it is lowest (0.20) at the upper end of that range."]}, "run_times": {"this_property": ["Our DFT code, r²SCAN single point with density of states, 2 runs (10 atoms, 256 k-points, 1,350-point k-mesh for the density of states): 40 to 43 s each on 16 vCPUs (AMD EPYC).", "Of these, the runs added for the analysis of the shells (methods run: r²SCAN) used 11 vCPU-minutes.", "Of these, the runs added for the analysis of the Fermi level (methods run: r²SCAN) used 11 vCPU-minutes.", "A calculation may also rest on runs that weren't added for it."]}}